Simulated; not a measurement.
{"formula": "CaSc2O4", "space_group": "Fd-3m", "property": "point defect", "of": {"defect": "interstitial H"}, "method": {"name": "r²SCAN supercell at one k-point, searched from several starting structures in PBEsol, corrected for its size, and set against HSE06's band edges", "program": "VASP 6.6.1, with our DFT code for the band edges and the permittivity, and pydefect 0.10.1 for the correction", "known_error": "Hydrogen's levels were 0.07 eV from measured ones on average in eight semiconductors, though in wide gaps it came out deep where a shallow state is also seen; formation energies were 0.5 eV off for Schottky and Frenkel pairs, nearly all in halides, and a like calculation of neutral oxygen vacancies was 0.8 eV off."}, "notes": ["Charges from +1 to −1 were calculated, in a supercell of 84 atoms whose images lie 11.1 Å apart. There, at one mean-value k-point, away from Γ, VASP relaxed ten defect structures with PBEsol, and then, with r²SCAN, the best at each charge that the defect held. A relaxation stops, often at its first step in the second functional, once it is predicted to gain under 4 meV more in the first or 8 meV in the second, and that gain is counted. One that runs out of steps may have up to 50 meV left. The size correction (after Kumagai and Oba) uses a static permittivity of 16.3.", "Only its likeliest places were calculated, so a lower one may have been missed. Only the nearest neighbours are listed, so longer bonds may be left out. HSE06 often makes so wide a gap too narrow, by a few tenths of an eV or, in the widest, by over 2 eV, so levels may lie further from one edge or both than is given, and one just inside the true gap may be missed. The edges' error also passes into the formation energies of charged states, and of those with a shallow or localised carrier.", "The remaining notes are on the crystal's structure and ground state.", "The gap in r²SCAN is typically 20 to 30% too narrow, by our tests."], "structure": {"origin_choice": 2, "cell": {"a": 9.068}, "sites": [["Ca", "8a", 0.125, 0.125, 0.125], ["Sc", "16d", 0.5, 0.5, 0.5], ["O", "32e", 0.2662, 0.2662, 0.2662]], "relaxed_in": "r²SCAN", "starting_structure": "a calculated one from the Open Quantum Materials Database"}, "values": {"host_band_gap_eV": 5.57, "stable_charges": [1, -1], "transition_levels": [{"charges": "+1/-1", "above_valence_band_eV": 3.94, "below_conduction_band_eV": 1.63}], "formation_energy_with_fermi_level_at_valence_band_top_eV": {"+1": -1.58, "-1": 6.3}, "formation_energy_with_fermi_level_in_mid_gap_eV": 1.21, "growth_for_these_energies": {"favours_the_defect": "most", "chemical_potentials_from_elements_at_0_K_eV": {"H": -0.71}, "in_equilibrium_with": ["H₂ gas at 1000 K and 1 bar"]}}, "ground_state": {"method": "r²SCAN", "program": "our DFT code", "energy_above_hull_meV_per_atom": 25, "magnetic_order": "none"}, "notes_on_the_results": {"notes": ["Aligned by the mean electrostatic potential, HSE06's valence-band top lies 0.70 eV below r²SCAN's, and its conduction-band bottom 0.55 eV above r²SCAN's, whose gap is 4.32 eV with the supercell's settings. Unless it is said below, a deep level stays put while those edges move, so its depth changes by that edge's shift.", "The level (+1/−1) takes more than one electron at once (negative U), and there the charge 0 lies 1.19 eV higher.", "At a charge of +1, it has 1 O at 0.98 Å. At a charge of −1, it has 2 Sc at 1.89 Å, 1 Ca at 2.04 Å and 4 O at 2.21 to 2.24 Å.", "With the Fermi level at the valence-band top, the formation energy is 3.55 eV at a charge of 0. By these runs that charge is never stable.", "H₂ is taken as no richer than at 1000 K and 1 bar, and all else is at 0 K. Steam and hydrogen's other gaseous compounds are counted only as solids at 0 K, so in a crystal that hydrogen reduces easily the true formation energy is higher. With the Fermi level less than 1.58 eV above the valence-band top its energy is below zero, so it would form until it had pushed the Fermi level back.", "The remaining notes are on the crystal's structure and ground state.", "The crystal lies 25 meV per atom above another structure of this formula, a measured one (COD 1528585) in space group Pnma."]}, "run_times": {"this_property": ["Our DFT code, r²SCAN single point (14 atoms, 4×4×4 k-mesh): 6 s on 4 vCPUs (Intel Xeon).", "Our DFT code, HSE06 single point with band energies (14 atoms, 3×3×3 k-mesh, bands at 1 k-point): 11 s on 16 vCPUs (Intel Xeon).", "Our DFT code, r²SCAN single point with band energies (14 atoms, 5×5×5 k-mesh, bands at 4 k-points): 6 s on 4 vCPUs (Intel Xeon).", "Our DFT code, r²SCAN DFPT Γ-point phonons, permittivity and Born charges with their ground state (14 atoms, 4×4×4 k-mesh, further k-points of its own for the field's response): 21 s on 16 vCPUs (AMD EPYC).", "pydefect, finite-size charge corrections, 16 runs: 2 to 4 s each on 4 vCPUs, summing to 36 s.", "Its runs, timed or not, include those on the perfect crystal, and any on an element, but not those behind its hull of competing phases."]}}